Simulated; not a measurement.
{"material": "amorphous SiO₂/largely crystalline HfO₂ with an oxide layer of 75% Ac and 25% Lu", "family": "dipole layers between amorphous silica and largely crystalline hafnia", "design": {"dopant": "Ac", "codopant": "Lu", "share": 25}, "added_cations_1e14_per_cm2": {"Ac": 5.44, "Lu": 1.81}, "method": "Learned potentials made this structure. NEP89 quenched the two films, and PET-MAD relaxed them, and then, with every mass set to 25 u, melted the middle of the stack at 5000 K, held it at 3200 K for 4.5 ps, cooled it to 1400 K in 9 ps and then to 100 K, and relaxed it. r²SCAN at 500 eV (PAW, Γ point, dipole correction) then relaxed it for up to 12 steps, towards 0.12 eV/Å. Atoms tagged 0 stayed where the potentials put them, and those tagged 2 moved as one body. The undoped stacks' and crystalline oxides' values were calculated beforehand in the DFT code, with the same PAW files. A threshold shift is the vacuum step of a blank, which is the same stack with a layer of HfO₂, less this stack's.", "check_against_measurements": "This method missed its check: for six elements, differences between mean shifts were 0.32 V off, where 0.25 was allowed and predicting no change gives 0.44. That supports a large change's direction, and not its size. The other quantities are unchecked. No measured shift was compared for Ac. No measured shift was compared for Lu.", "limits": "There is no silicon channel, gate metal or fixed charge, and the layer was put at the interface by hand. The potentials have no explicit long-range electrostatics. PET-MAD's energies favour large dipoles more than r²SCAN's do, so it probably exaggerates differences between layers. The slab's free faces can set its gap. The melt's height is fixed by an assumed volume for each oxide, which the added thickness mostly repeats.", "note": "This is one small glass. Its step scatters from glass to glass by 0.6 to 1.2 V, depending on the layer, so only the mean of many is a prediction. A state's shares are as the DFT code divides it among the atoms, and another division would give other shares.", "zero_of_the_shifts": "The blank only adds HfO₂ to HfO₂, which should shift nothing, yet its vacuum step lies 0.26 ± 0.05 V from that of the stack with no layer, for an unknown cause. So the zero of these shifts is unsure by about that much, and those from the blank were mostly more negative than the measured ones.", "threshold_shift_of_all_cells_V": {"mean": -0.499, "standard_error": 0.071, "cells": 128, "mean_from_the_stack_with_no_layer": -0.234}, "r2SCAN": {"vacuum_step_hafnia_less_silica_eV": -1.065, "slab_gap_eV": 3.582, "highest_filled_state_shares": {"O": 0.92, "Si": 0.01, "Hf": 0.01, "Lu": 0.03, "Ac": 0.03}, "lowest_empty_state_shares": {"O": 0.44, "Si": 0.0, "Hf": 0.56, "Lu": 0.0, "Ac": 0.01}, "threshold_shift_V": -0.561, "largest_force_left_eV_per_angstrom": 0.07, "dopants": {"Ac": {"effective_coordination_number": 5.7, "oxygen_bond_angstrom": 2.535, "share_of_its_oxygens_on_Si": 0.38, "share_of_its_oxygens_on_Hf": 0.72}, "Lu": {"effective_coordination_number": 4.63, "oxygen_bond_angstrom": 2.184, "share_of_its_oxygens_on_Si": 0.56, "share_of_its_oxygens_on_Hf": 0.44}}, "Si_O_Si_bridges": 41, "oxygens_on_one_Si": 14, "O_O_bonds": 0}, "structure_from_the_learned_potentials": {"cell_angstrom": [10.5, 10.5, 30.0], "elements": "O Si O O O O O O O O O O O Si Si Si O O Si Si O O O O Si Si O Si Si O Si O Si O O O O Si O Si Si O O O Si O O O O O Si O O O O O O O Si O Si O Si O O Si Si Si Si O O O O Hf O O O Hf O O O Hf O O Hf O O Hf Hf O O Hf O O O O Hf O O O O Hf Hf O Hf O Hf Hf O Hf O O O Hf O O Hf O O Hf O O O Hf Hf O Hf O O O O Hf Hf O O Hf O O O O O Hf O O Lu O O Ac Ac O O O Ac O Ac O Ac O O Lu O Ac O O", "tags": "10011000111011110011001000001110011011000111110101101001111000011100110012112122211122112221111112212122222121121222112122112111221221122111222111111111111111111111", "positions_angstrom": [[1.28, 6.961, 13.869], [8.002, 7.991, 6.323], [7.133, 3.147, 7.694], [7.904, 6.646, 9.814], [1.17, 5.704, 10.808], [8.863, 3.274, 5.786], [6.727, 7.056, 5.937], [1.797, 2.548, 8.773], [10.003, 4.897, 12.566], [6.064, 5.633, 10.908], [2.871, 7.876, 10.114], [3.029, 1.208, 6.859], [0.625, 9.215, 12.208], [5.916, 0.932, 14.092], [8.658, 4.246, 13.185], [5.25, 8.592, 17.435], [7.755, 9.486, 5.662], [6.931, 1.698, 5.438], [4.926, 4.852, 11.758], [3.851, 9.954, 12.635], [6.109, 5.636, 8.07], [7.339, 0.576, 7.798], [0.32, 3.131, 10.781], [2.779, 5.827, 8.675], [5.842, 5.8, 6.482], [6.678, 1.872, 8.565], [9.803, 2.257, 8.242], [6.895, 0.259, 6.239], [4.191, 8.797, 9.758], [7.679, 5.469, 13.624], [0.794, 4.386, 11.739], [10.271, 7.116, 8.454], [10.006, 3.238, 6.924], [3.036, 8.638, 13.129], [6.681, 1.384, 12.715], [5.298, 10.439, 6.241], [5.272, 3.284, 11.546], [6.716, 2.516, 11.577], [10.113, 4.796, 7.37], [2.876, 5.554, 7.075], [8.895, 7.682, 9.113], [7.033, 1.917, 10.114], [7.936, 3.482, 11.941], [7.63, 5.079, 16.381], [1.432, 8.529, 13.53], [8.898, 10.494, 11.914], [8.03, 8.326, 7.908], [3.596, 5.452, 11.105], [1.516, 6.285, 6.49], [5.254, 9.983, 13.556], [10.118, 9.902, 11.077], [4.183, 9.732, 8.407], [4.871, 1.997, 14.598], [0.881, 2.665, 6.274], [4.234, 6.1, 6.352], [9.438, 8.713, 10.207], [4.846, 7.059, 17.561], [5.428, 9.072, 19.038], [2.556, 6.265, 10.184], [3.01, 3.944, 6.882], [10.464, 6.344, 7.031], [6.355, 4.455, 5.667], [4.367, 0.51, 7.445], [1.952, 3.96, 12.842], [0.306, 0.573, 10.126], [6.321, 6.396, 9.502], [2.219, 2.569, 7.193], [7.271, 3.165, 6.082], [0.394, 2.103, 9.51], [5.459, 7.772, 9.564], [9.401, 7.14, 6.024], [5.075, 1.674, 8.347], [7.428, 2.393, 20.992], [9.077, 10.278, 24.135], [3.758, 8.378, 20.95], [10.455, 10.315, 20.095], [5.576, 8.814, 22.741], [3.129, 3.874, 17.26], [2.077, 1.037, 22.555], [2.078, 3.563, 22.743], [7.327, 1.071, 24.51], [8.77, 4.874, 20.412], [6.186, 7.214, 14.853], [0.372, 7.886, 20.837], [7.326, 7.696, 23.031], [3.825, 6.322, 24.502], [6.716, 4.828, 20.172], [4.42, 0.938, 18.09], [2.077, 10.28, 24.136], [3.828, 9.13, 24.562], [9.075, 1.032, 22.552], [5.96, 9.848, 20.758], [6.418, 1.094, 17.804], [9.094, 3.281, 19.241], [6.757, 8.753, 16.864], [0.406, 5.01, 20.496], [7.741, 0.026, 16.998], [3.827, 1.072, 24.506], [2.077, 8.812, 22.744], [5.138, 1.048, 20.056], [5.578, 6.288, 22.55], [1.834, 3.617, 20.27], [3.827, 2.447, 23.035], [9.077, 3.558, 22.746], [5.577, 5.031, 24.131], [7.324, 3.882, 24.561], [3.825, 7.698, 23.033], [6.112, 5.348, 15.128], [7.326, 9.13, 24.558], [0.882, 6.463, 19.079], [4.221, 9.739, 16.898], [0.328, 3.879, 24.561], [9.096, 6.552, 19.4], [5.578, 10.281, 24.135], [9.078, 8.809, 22.743], [0.324, 6.32, 24.511], [9.196, 1.48, 20.339], [1.863, 4.116, 15.668], [9.08, 6.281, 22.55], [1.957, 9.37, 20.384], [2.071, 6.286, 22.552], [3.827, 3.881, 24.561], [2.721, 0.261, 19.159], [9.061, 8.663, 20.014], [0.326, 7.692, 23.036], [4.726, 3.183, 18.45], [5.615, 3.04, 20.233], [1.759, 8.261, 18.736], [0.327, 9.129, 24.562], [7.326, 6.323, 24.502], [0.929, 1.589, 15.23], [2.076, 5.03, 24.134], [7.326, 2.444, 23.036], [7.21, 8.047, 20.907], [3.765, 3.266, 20.965], [0.327, 2.444, 23.035], [5.577, 3.564, 22.74], [9.46, 1.049, 16.994], [7.167, 0.558, 15.096], [0.407, 2.353, 20.977], [5.579, 1.038, 22.554], [9.077, 5.029, 24.135], [0.325, 1.069, 24.506], [7.823, 10.393, 20.167], [2.709, 2.236, 14.316], [9.02, 3.199, 14.364], [8.706, 8.738, 14.51], [4.896, 6.499, 19.811], [9.543, 0.644, 14.05], [4.27, 4.909, 15.913], [2.97, 0.754, 12.851], [1.505, 3.078, 18.402], [1.309, 10.458, 16.994], [4.797, 5.178, 13.334], [8.76, 7.184, 16.368], [9.086, 9.007, 18.042], [10.018, 3.512, 16.662], [1.014, 9.398, 14.836], [3.217, 1.882, 16.747], [2.694, 5.474, 14.252], [2.672, 5.307, 19.064], [7.227, 8.069, 12.99], [4.432, 9.685, 11.104], [0.217, 5.934, 17.331]]}, "structure_after_r2SCAN": {"cell_angstrom": [10.5, 10.5, 30.0], "elements": "O Si O O O O O O O O O O O Si Si Si O O Si Si O O O O Si Si O Si Si O Si O Si O O O O Si O Si Si O O O Si O O O O O Si O O O O O O O Si O Si O Si O O Si Si Si Si O O O O Hf O O O Hf O O O Hf O O Hf O O Hf Hf O O Hf O O O O Hf O O O O Hf Hf O Hf O Hf Hf O Hf O O O Hf O O Hf O O Hf O O O Hf Hf O Hf O O O O Hf Hf O O Hf O O O O O Hf O O Lu O O Ac Ac O O O Ac O Ac O Ac O O Lu O Ac O O", "tags": "10011000111011110011001000001110011011000111110101101001111000011100110012112122211122112221111112212122222121121222112122112111221221122111222111111111111111111111", "positions_angstrom": [[1.08, 7.278, 13.66], [8.002, 7.991, 6.323], [7.133, 3.147, 7.694], [7.866, 6.681, 9.82], [1.025, 5.854, 10.64], [8.863, 3.274, 5.786], [6.727, 7.056, 5.937], [1.797, 2.548, 8.773], [9.787, 5.134, 12.317], [5.91, 5.688, 10.818], [2.791, 7.989, 10.021], [3.029, 1.208, 6.859], [0.524, 9.494, 12.141], [5.746, 1.304, 14.029], [8.404, 4.582, 12.95], [4.759, 9.392, 17.163], [7.755, 9.486, 5.662], [6.931, 1.698, 5.438], [4.765, 4.929, 11.652], [3.74, 10.221, 12.603], [6.109, 5.636, 8.07], [7.339, 0.576, 7.798], [0.213, 3.257, 10.695], [2.779, 5.827, 8.675], [5.842, 5.8, 6.482], [6.678, 1.872, 8.565], [9.803, 2.257, 8.242], [6.895, 0.259, 6.239], [4.162, 8.855, 9.773], [7.47, 5.826, 13.395], [0.609, 4.576, 11.596], [10.271, 7.116, 8.454], [10.006, 3.238, 6.924], [2.894, 8.958, 13.171], [6.593, 1.668, 12.666], [5.298, 10.439, 6.241], [5.06, 3.366, 11.316], [6.555, 2.705, 11.452], [10.113, 4.796, 7.37], [2.876, 5.554, 7.075], [8.895, 7.682, 9.113], [7.0, 1.945, 10.106], [7.68, 3.806, 11.709], [7.36, 5.433, 16.235], [1.258, 8.856, 13.486], [8.662, 10.535, 11.765], [8.03, 8.326, 7.908], [3.431, 5.682, 11.17], [1.516, 6.285, 6.49], [5.119, 10.329, 13.538], [9.972, 10.015, 11.02], [4.183, 9.732, 8.407], [4.693, 2.394, 14.446], [0.881, 2.665, 6.274], [4.234, 6.1, 6.352], [9.43, 8.747, 10.166], [4.298, 7.884, 17.338], [4.933, 9.953, 18.752], [2.448, 6.395, 10.12], [3.01, 3.944, 6.882], [10.464, 6.344, 7.031], [6.355, 4.455, 5.667], [4.367, 0.51, 7.445], [1.756, 4.201, 12.697], [0.218, 0.666, 10.106], [6.286, 6.454, 9.475], [2.219, 2.569, 7.193], [7.271, 3.165, 6.082], [0.372, 2.165, 9.5], [5.442, 7.846, 9.557], [9.401, 7.14, 6.024], [5.075, 1.674, 8.347], [7.016, 3.336, 20.804], [8.597, 11.208, 23.946], [3.378, 9.333, 20.782], [10.004, 11.125, 19.959], [5.097, 9.745, 22.553], [2.69, 4.563, 17.025], [1.597, 1.968, 22.366], [1.598, 4.493, 22.555], [6.848, 2.002, 24.322], [8.263, 5.592, 20.189], [6.021, 7.5, 14.754], [-0.108, 8.714, 20.693], [6.846, 8.626, 22.843], [3.345, 7.253, 24.314], [6.203, 5.675, 19.9], [4.048, 1.71, 17.875], [1.598, 11.21, 23.948], [3.348, 10.061, 24.374], [8.595, 1.962, 22.364], [5.41, 10.625, 20.52], [6.006, 1.93, 17.552], [8.637, 4.05, 18.99], [6.28, 9.521, 16.644], [-0.101, 5.783, 20.314], [7.385, 0.736, 17.011], [3.347, 2.002, 24.318], [1.597, 9.743, 22.556], [4.754, 1.874, 19.848], [5.098, 7.219, 22.361], [1.373, 4.414, 20.042], [3.347, 3.378, 22.847], [8.597, 4.488, 22.558], [5.097, 5.962, 23.943], [6.844, 4.812, 24.373], [3.346, 8.629, 22.845], [5.889, 5.626, 14.938], [6.846, 10.06, 24.37], [0.364, 7.233, 18.924], [3.744, 10.541, 16.617], [-0.152, 4.809, 24.373], [8.597, 7.338, 19.269], [5.098, 11.211, 23.946], [8.599, 9.74, 22.555], [-0.156, 7.25, 24.323], [8.735, 2.285, 20.127], [1.477, 4.737, 15.447], [8.6, 7.212, 22.362], [1.487, 10.213, 20.192], [1.591, 7.217, 22.364], [3.348, 4.812, 24.373], [2.32, 1.031, 18.978], [8.584, 9.46, 19.896], [-0.153, 8.623, 22.848], [4.273, 3.962, 18.264], [5.153, 3.858, 20.02], [1.34, 9.013, 18.617], [-0.152, 10.059, 24.374], [6.846, 7.253, 24.314], [0.701, 1.985, 14.92], [1.597, 5.961, 23.946], [6.846, 3.375, 22.848], [6.71, 8.921, 20.73], [3.298, 4.064, 20.773], [-0.152, 3.374, 22.847], [5.097, 4.495, 22.552], [9.132, 1.692, 16.882], [6.987, 1.075, 15.054], [-0.103, 3.216, 20.803], [5.1, 1.969, 22.366], [8.597, 5.96, 23.947], [-0.155, 2.0, 24.318], [7.34, 11.229, 19.894], [2.523, 2.583, 14.122], [8.701, 3.548, 14.143], [8.411, 9.148, 14.4], [4.316, 7.309, 19.576], [9.262, 0.995, 13.895], [3.98, 5.484, 15.724], [2.896, 1.061, 12.655], [1.112, 3.79, 18.216], [0.978, 11.005, 16.808], [4.684, 5.202, 13.224], [8.14, 7.776, 16.369], [8.624, 9.701, 17.942], [9.607, 4.129, 16.428], [0.785, 9.721, 14.757], [2.871, 2.619, 16.499], [2.523, 5.855, 14.001], [2.162, 6.093, 18.934], [7.062, 8.412, 12.799], [4.396, 9.732, 11.129], [-0.259, 6.618, 17.218]]}, "run_times": ["melt and quench of 2 cells with the learned potential PET-MAD, 64 runs (164 atoms): 3,224 to 7,169 s each on 4 vCPUs (AMD EPYC, Intel Xeon).", "r²SCAN relaxation, 128 runs (164 atoms): 343 to 2,541 s each on 16 vCPUs (AMD EPYC, Intel Xeon).", "HSE06 single point, 4 runs (164 atoms): 760 to 2,092 s each on 16 vCPUs (AMD EPYC, Intel Xeon)."]}